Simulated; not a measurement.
{"formula": "CaZrNbIr2", "space_group": "I-4m2", "property": "plasma frequency and Fermi velocity", "method": {"name": "r²SCAN", "program": "The DFT code and BoltzTraP2 26.3.1", "known_error": "In our tests on 28 metals, its plasma frequencies missed the measured ones by 13% in the median and were mostly too high, most of all in the magnets Fe and FeSn, at 1.7 and 2.6 times the measured."}, "notes": ["BoltzTraP2 interpolated the bands from 180 irreducible k-points. The sums over the Fermi surface are at 300 K, without spin–orbit coupling. The plasma frequency is Drude's, unscreened. All electrons are taken to have one mean free path λ, which isn't calculated. Correlations that make electrons heavier are left out."], "structure": {"cell": {"a": 4.498, "c": 10.596}, "sites": [["Ca", "2a", 0, 0, 0], ["Zr", "2c", 0, 0.5, 0.25], ["Nb", "2d", 0, 0.5, 0.75], ["Ir", "4e", 0, 0, 0.3792]], "relaxed_in": "r²SCAN", "starting_structure": "a calculated one from the Open Quantum Materials Database"}, "values": {"plasma_frequency_eV": 3.41, "rms_fermi_velocity_1e5_m_per_s": 4.41, "resistivity_times_mean_free_path_1e-16_ohm_m2": 19.3, "lowest_plasma_frequency_eV": 3.35, "highest_plasma_frequency_eV": 3.55, "resistivity_times_mean_free_path_along_best_axis_1e-16_ohm_m2": 16.7, "resistivity_times_mean_free_path_along_worst_axis_1e-16_ohm_m2": 20.9}, "ground_state": {"method": "r²SCAN", "program": "dft", "energy_above_hull_meV_per_atom": 6, "magnetic_order": "none"}, "notes_on_the_results": {"notes": ["The plasma frequency is 3.35 eV in the ab plane and 3.55 along c, with a root mean square of 3.41. On their own k-mesh, these sums have 0.49 states per eV and atom at the Fermi level.", "The resistivity times λ is 20.9 × 10⁻¹⁶ Ω m² in the ab plane and 16.7 along c, with a harmonic mean of 19.3."]}, "run_times": {"this_property": ["r²SCAN single point with band energies, 3 runs (5 atoms, 400 k-points): from 15 s (bands at 89 k-points) to 27 s (bands at 320 k-points) on 4 vCPUs (AMD EPYC), summing to 63 s.", "BoltzTraP2, band interpolation and Boltzmann transport, 2 runs (5 atoms, 3 bands): 3 s (89 irreducible k-points) and 3 s (180 irreducible k-points) on 4 vCPUs (Intel Xeon).", "Together these used 4.6 vCPU-minutes."]}}